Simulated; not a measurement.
{"formula": "ZnAl2GeN4", "space_group": "I-42m", "property": "refractive index and optical absorption", "method": {"name": "r²SCAN by independent particles, moved to HSE06's gap, without excitons, local fields, phonons or spin–orbit coupling", "program": "dft", "known_error": "In our tests on 54 crystals with direct gaps over 1.2 eV, it missed the refractive index measured below the gap by 3% on average, while Abbe numbers were about a quarter too high, and absorption near the edge was often only half the measured."}, "notes": ["The remaining notes are on the crystal's structure and ground state.", "The gap in r²SCAN is typically 20 to 30% too narrow, by our tests."], "values": {"refractive_index_at_long_wavelengths": 2.12, "electronic_permittivity": 4.52, "refractive_index_at_589_nm": 2.17, "refractive_index_at_589_nm_by_polarisation": {"across c": 2.17, "along c": 2.18}, "birefringence_at_long_wavelengths": 0.008, "birefringence_at_589_nm": 0.007, "abbe_number": 33, "onset_of_direct_absorption_at_1_per_μm_eV": 4.25, "onset_above_band_gap_eV": 0.02, "onset_of_direct_absorption_at_10_per_μm_eV": 5.07, "direct_absorption_at_589_nm_per_μm": 0, "efficiency_of_an_ideal_solar_cell_0.5_μm_thick_by_direct_absorption_percent": 0.0}, "structure": {"cell": {"a": 4.461, "c": 8.725}, "sites": [["Zn", "2a", 0, 0, 0], ["Al", "4d", 0, 0.5, 0.25], ["Ge", "2b", 0, 0, 0.5], ["N", "8i", 0.2334, 0.2334, 0.3693]], "relaxed_in": "r²SCAN", "starting_structure": "a calculated one from the Alexandria database"}, "ground_state": {"method": "r²SCAN", "program": "dft", "energy_above_hull_meV_per_atom": 9, "magnetic_order": "none"}, "notes_on_the_results": {"notes": ["Every transition is moved up by 0.86 eV, which makes the least direct gap 4.23 eV, as in HSE06. That is also its band gap.", "The transition across r²SCAN's least direct gap, at Γ, is allowed: its Kane energy 2|p|²/m is 7.3 eV, as a mean over polarisations (11 across c and 0.00 along c). That is summed over the 2 transitions within about 0.03 eV of the lowest.", "Some polarisation reaches 1 per μm at 4.24 eV, and at 4.45 eV all of them do, a spread of 0.21 eV. By axis, it is first reached at 4.24 eV across c and 4.45 eV along c.", "Up to 11 eV, the mean ε₂, smoothed, has a peak of 6.5 at 8.8 eV.", "The onsets share the error of HSE06's gap. In our tests on crystals other than halides to which it gave 4 to 6 eV, HSE06 missed 14 measured band gaps by 0.4 eV on average, nearly always too narrow, and 28 edges of absorption by as much, either way."]}, "run_times": {"this_property": ["HSE06 single point (8 atoms, 75 k-points): 26 s on 16 vCPUs (AMD EPYC).", "r²SCAN single point with independent-particle optics, 2 runs (8 atoms, 200 k-points): 15 s (1 k-point for the optics, 13 empty bands) and 2.2 min (22 empty bands) on 4 vCPUs (Intel Xeon).", "Together these used 17 vCPU-minutes."]}}